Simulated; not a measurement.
{"guest": "Hf", "face": "tetragonal MoSi₂(112)", "about": "Hf in place of Si, from the face inwards. That bears on whether it gathers at the face of a growing film of MoSi2, or is buried in it. The face was cut from the crystal with a = 3.22, c = 7.87 Å, with Si outermost. Its outer atoms shift off their symmetric places, in patterns that lie within 0.02 eV a cell of one another.", "method": "Plane-wave PAW DFT in VASP 6.6.1, with its usual datasets at 450 eV. rev-vdW-DF2 made the structures, from the proposals of the learned potential PET-MAD. RPBE, BEEF-vdW and r²SCAN+rVV10 are single points on those, with all lengths scaled to each one's own lattice. The face is an ideal one, in a small cell with no other defect, and energies are electronic unless they say otherwise. The slab is Mo20Si48, 10.3 Å thick with its lowest 20 atoms held, in a cell of 0.83 nm² by 24 Å. Its k-mesh is 3×2 shifted for structures and 4×4 shifted for energies, which are extrapolated from a Gaussian smearing of 0.2 eV, and have a dipole correction. The slab's runs have no spin, and each state was tested for a magnet from one start in rev-vdW-DF2. As the clean slab relaxed, an atom moved by 0.34 Å from the ideal cut. Against rev-vdW-DF2's, lengths are +0.5% in RPBE, +0.0% in BEEF-vdW, -0.5% in r²SCAN+rVV10. The guest is counted from solid Hf, and the atom that it replaces from solid Si, which needn't be in equilibrium with this compound.", "search": "One Si atom was replaced in each of 4 of its planes. At each site, PET-MAD relaxed 32 starts up to 1.5 Å off the site, and DFT the lowest one or two that stayed within 2.4 Å of it and left the other atoms on theirs. Any structure in which whole planes of the film had slid was set aside, even if lower, since these values are for the unfaulted film. The guest may be lower between the atoms, on top of the face, or where a neighbour has filled the site, none of which is sought here, and nor is any barrier.", "known_errors": ["Our check against measurements, mostly quoted ones, had only lone atoms in pure metals, with no halogen and only two on a lattice site. It added the interstitials' zero-point energies. For the deepest H's energy against the enthalpy of solution in the bulk, in 14 cases (H), rev-vdW-DF2 was off by a mean 0.11 eV (24% of their mean size), and by 21% in the changes between them, which met our mark. The first figure is 42% in RPBE, 52% in BEEF-vdW and 23% in r²SCAN+rVV10. For the face's state against the deepest, beside the enthalpy of segregation, in 15 cases (C, S, Si and H), rev-vdW-DF2 was off by a mean 0.29 eV (23% of their mean size), and by 56% in the changes between them, which missed our mark. The first figure is 25% in RPBE, 25% in BEEF-vdW and 30% in r²SCAN+rVV10. Those on a lattice site were off by 0.70 eV (50%) and 0.75 eV (79%), against measurements that we had marked beforehand as weak.", "In random samples, the differences between a case's states and tops moved by a mean 0.01 eV (1% of their mean size) and at most 0.10 eV, in 174 cases, with two more k-points each way in rev-vdW-DF2. Lone atoms' formation energies then moved by a mean 0.01 eV (1% of their mean size) and at most 0.14 eV, in 171 cases. The Bader charges' grid wasn't tested.", "Our DFT code, a second code with its own datasets, differed on the energies between states and tops by a mean 0.02 eV (1% of their mean size) and at most 0.14 eV, in 122 cases, and in r²SCAN+rVV10 by a mean 0.02 eV (1% of their mean size) and at most 0.15 eV, in 122 cases. It didn't repeat the formation energies.", "On lattice sites, a larger slab moved those differences in rev-vdW-DF2 by a mean 0.11 eV (13% of their mean size) and at most 0.53 eV, in 18 cases, and the formation energies by a mean 0.09 eV (5% of their mean size) and at most 0.59 eV, in 20 cases.", "Between the atoms, a larger slab moved those differences in rev-vdW-DF2 by a mean 0.08 eV (4% of their mean size) and at most 0.37 eV, in 9 cases, and the formation energies by a mean 0.05 eV (4% of their mean size) and at most 0.20 eV, in 9 cases.", "With three times the starts, on the same potential, 1 of 119 states and 1 of 15 tops were new or over 0.05 eV lower."], "sites": [{"site_under_the_outermost_atoms_Å": 0.0, "the_guest_lies": "in the site", "formation_energy_eV": {"rev-vdW-DF2": -0.03, "RPBE": -0.04, "BEEF-vdW": -0.05, "r²SCAN+rVV10": -0.09, "range": "0.06 eV, of values near zero", "signs": "too near zero to tell"}, "energy_over_that_at_4.4_Å_eV": {"rev-vdW-DF2": -1.1, "RPBE": -1.21, "BEEF-vdW": -1.22, "r²SCAN+rVV10": -1.23, "range": "0.13 eV, 11% of their mean size", "signs": "agree"}, "in_rev-vdW-DF2": {"move_off_the_site_Å": 0.32, "height_over_the_clean_face's_outermost_atoms_Å": 0.25, "nearest_neighbours_Å": {"Mo": [2.64, 2.81], "Si": [2.71, 2.72, 2.73, 3.01, 3.04]}, "bader_charge_e": 1.15, "largest_move_of_a_film_atom_Å": 0.18, "it_and_its_neighbours_Å": "Hf 0.00 0.00 0.25; Mo 0.02 -2.20 -1.20; Si -2.25 1.36 -0.40; Si 0.02 0.16 -2.46; Si 2.28 1.35 -0.41; Mo 0.03 2.42 -1.19; Si -2.24 -0.93 -1.52; Si 2.28 -0.94 -1.53"}}, {"site_under_the_outermost_atoms_Å": 0.5, "the_guest_lies": "in the site", "formation_energy_eV": {"rev-vdW-DF2": 0.13, "RPBE": 0.12, "BEEF-vdW": 0.09, "r²SCAN+rVV10": 0.03, "range": "0.10 eV, of values near zero", "signs": "too near zero to tell"}, "energy_over_that_at_4.4_Å_eV": {"rev-vdW-DF2": -0.94, "RPBE": -1.04, "BEEF-vdW": -1.08, "r²SCAN+rVV10": -1.12, "range": "0.18 eV, 17% of their mean size", "signs": "agree"}, "in_rev-vdW-DF2": {"move_off_the_site_Å": 0.43, "height_over_the_clean_face's_outermost_atoms_Å": -0.35, "nearest_neighbours_Å": {"Si": [2.56, 2.73, 2.74, 2.87], "Mo": [2.77, 2.88, 2.89]}, "bader_charge_e": 1.22, "largest_move_of_a_film_atom_Å": 0.53, "it_and_its_neighbours_Å": "Hf 0.00 0.00 -0.35; Si 0.01 -2.04 -1.90; Si -2.57 -0.78 0.18; Si 2.57 -0.77 0.18; Mo 0.01 0.41 -3.09; Si 0.01 2.65 -1.45; Mo -2.30 1.53 -1.14; Mo 2.32 1.54 -1.14"}}, {"site_under_the_outermost_atoms_Å": 2.5, "the_guest_lies": "in the site", "formation_energy_eV": {"rev-vdW-DF2": 0.84, "RPBE": 0.96, "BEEF-vdW": 0.94, "r²SCAN+rVV10": 0.9, "range": "0.12 eV, 13% of their mean size", "signs": "agree"}, "energy_over_that_at_4.4_Å_eV": {"rev-vdW-DF2": -0.23, "RPBE": -0.21, "BEEF-vdW": -0.23, "r²SCAN+rVV10": -0.24, "range": "0.03 eV, 13% of their mean size", "signs": "agree"}, "in_rev-vdW-DF2": {"move_off_the_site_Å": 0.15, "height_over_the_clean_face's_outermost_atoms_Å": -2.39, "nearest_neighbours_Å": {"Si": [2.64, 2.7, 2.74, 2.74, 2.77, 3.09, 3.1, 3.14], "Mo": [2.69, 2.72, 2.73, 2.74, 2.78]}, "bader_charge_e": 1.23, "largest_move_of_a_film_atom_Å": 0.42, "it_and_its_neighbours_Å": "Hf 0.00 0.00 -2.39; Si -0.04 -2.27 -3.74; Mo -0.05 -2.31 -1.01; Si 2.25 -1.11 -1.41; Mo -0.04 2.40 -1.10; Mo -0.03 0.15 -5.11; Si -0.03 2.40 -3.71; Si -2.35 -1.04 -1.43; Mo 2.29 1.33 -3.11; Si -0.49 -0.02 0.34; Mo -2.35 1.30 -3.09; Si 2.09 1.23 -0.48; Si 2.22 -0.97 -4.32; Si -2.28 -0.97 -4.32"}}, {"site_under_the_outermost_atoms_Å": 4.4, "the_guest_lies": "in the site", "formation_energy_eV": {"rev-vdW-DF2": 1.07, "RPBE": 1.16, "BEEF-vdW": 1.17, "r²SCAN+rVV10": 1.15, "range": "0.10 eV, 9% of their mean size", "signs": "agree"}, "in_rev-vdW-DF2": {"move_off_the_site_Å": 0.36, "height_over_the_clean_face's_outermost_atoms_Å": -4.0, "nearest_neighbours_Å": {"Mo": [2.61, 2.65, 2.79, 2.79, 3.01], "Si": [2.68, 2.68, 2.79, 2.84, 2.85, 2.92, 2.92]}, "bader_charge_e": 1.22, "largest_move_of_a_film_atom_Å": 0.43, "it_and_its_neighbours_Å": "Hf 0.00 0.00 -4.00; Mo 0.00 2.42 -3.01; Mo 0.00 -2.46 -3.03; Si 2.36 -1.24 -3.70; Si -2.36 -1.23 -3.70; Mo 2.32 1.14 -5.05; Mo -2.32 1.15 -5.05; Si 0.00 2.22 -5.68; Si 0.00 -2.30 -5.67; Si 0.00 0.01 -1.15; Si -2.23 1.10 -2.47; Si 2.23 1.10 -2.46; Mo 0.00 -0.01 -7.01"}}], "run_times": ["rev-vdW-DF2 single points on a crystal at several volumes in VASP, 3 runs (2 to 3 atoms): 280 to 444 s each on 16 vCPUs (AMD EPYC, Intel Xeon).", "RPBE single points on a crystal at several volumes in VASP, 3 runs (2 to 3 atoms): 23 to 72 s each on 16 vCPUs (AMD EPYC).", "BEEF-vdW single points on a crystal at several volumes in VASP, 3 runs (2 to 3 atoms): 395 to 454 s each on 16 vCPUs (AMD EPYC).", "r²SCAN+rVV10 single points on a crystal at several volumes in VASP, 3 runs (2 to 3 atoms): 334 to 568 s each on 16 vCPUs (AMD EPYC, Intel Xeon).", "a search with the learned potential PET-MAD, 5 runs (68 atoms): 40 to 85 s each on 16 vCPUs (AMD EPYC).", "rev-vdW-DF2 relaxation of a slab in VASP, with the learned potential PET-MAD choosing the steps, 8 runs (68 atoms): 546 to 1,273 s each on 16 vCPUs (AMD EPYC, Intel Xeon).", "rev-vdW-DF2 single point on a slab in VASP, with Bader's charges by critic2, 6 runs (68 atoms): 412 to 1,161 s each on 16 vCPUs (AMD EPYC, Intel Xeon).", "RPBE, BEEF-vdW and r²SCAN+rVV10 single points on a slab in VASP, 5 runs (68 atoms): 1,367 to 6,051 s each on 16 vCPUs (AMD EPYC, Intel Xeon).", "rev-vdW-DF2 test for spin in VASP, 5 runs (68 atoms): 630 to 1,581 s each on 16 vCPUs (AMD EPYC, Intel Xeon)."]}